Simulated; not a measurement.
{"formula": "C13H18Cl2FeN4O", "space_group": "P1", "property": "refractive index and optical absorption", "method": {"name": "r²SCAN+rVV10 by independent particles, moved to HSE06's gap, without excitons, local fields, phonons or spin–orbit coupling", "program": "dft", "known_error": "We have no test on magnets, and in our tests on 54 other crystals with direct gaps over 1.2 eV, it missed the refractive index measured below the gap by 3% on average."}, "notes": ["The onsets share the error of HSE06's gap. In our tests on 44 magnetic insulators of 3d metals, HSE06 missed the measured gap, mostly an edge of absorption, by 0.7 eV on average, and was usually too wide.", "The remaining notes are on the crystal's structure and ground state.", "Without a U, the gap in r²SCAN+rVV10 of a compound with moments on an open d shell can be several times too narrow.", "r²SCAN+rVV10 can choose the wrong magnetic order, or give one to a crystal that really has none."], "caution": "Some of these results are doubtful; see the notes after them.", "values": {"refractive_index_at_long_wavelengths": 1.65, "electronic_permittivity": 2.73, "refractive_index_at_589_nm": 1.68, "refractive_index_at_589_nm_by_polarisation": {"at 53° from b": 1.6, "at 26° from c": 1.66, "at 43° from a": 1.76}, "birefringence_at_long_wavelengths": 0.141, "birefringence_at_589_nm": 0.154, "abbe_number": 40, "onset_of_direct_absorption_at_1_per_μm_eV": 3.72, "onset_above_band_gap_eV": 0.66, "onset_of_direct_absorption_at_10_per_μm_eV": 5.0, "direct_absorption_at_589_nm_per_μm": 0, "efficiency_of_an_ideal_solar_cell_0.5_μm_thick_by_direct_absorption_percent": 0.8}, "structure": {"cell": {"a": 6.877, "b": 7.389, "c": 8.976, "alpha": 113.81, "beta": 92.17, "gamma": 108.24}, "sites": [["N", "1a", 0, 0, 0], ["N", "1a", 0.0146, 0.209, 0.33], ["N", "1a", 0.3272, 0.7999, 0.0446], ["N", "1a", 0.4802, 0.6246, 0.3233], ["H", "1a", 0.0116, 0.5009, 0.7292], ["H", "1a", 0.064, 0.4818, 0.2884], ["H", "1a", 0.0933, 0.1908, 0.5507], ["H", "1a", 0.1617, 0.8856, 0.8191], ["H", "1a", 0.1943, 0.7308, 0.5631], ["H", "1a", 0.3253, 0.5831, 0.609], ["H", "1a", 0.3403, 0.346, 0.9299], ["H", "1a", 0.3985, 0.4077, 0.7612], ["H", "1a", 0.4402, 0.7561, 0.3745], ["H", "1a", 0.6175, 0.639, 0.2811], ["H", "1a", 0.596, 0.5128, 0.9404], ["H", "1a", 0.5948, 0.1504, 0.967], ["H", "1a", 0.6443, 0.0255, 0.6718], ["H", "1a", 0.7113, -0.0059, 0.2246], ["H", "1a", 0.7382, 0.2508, 0.2533], ["H", "1a", 0.821, 0.11, 0.4811], ["H", "1a", 0.8518, 0.4784, 0.559], ["H", "1a", 0.937, 0.8892, 0.5957], ["Fe", "1a", 0.177, 0.9855, 0.2019], ["C", "1a", 0.0314, 0.9391, 0.8439], ["C", "1a", 0.1476, 0.4265, 0.3573], ["C", "1a", 0.1807, 0.5716, 0.544], ["C", "1a", 0.3494, 0.4341, 0.2943], ["C", "1a", 0.3719, 0.653, 0.9761], ["C", "1a", 0.43, 0.4702, 0.8963], ["C", "1a", 0.7158, 0.087, 0.9264], ["C", "1a", 0.7451, 0.0181, 0.7636], ["C", "1a", 0.8157, 0.1348, 0.217], ["C", "1a", 0.8455, 0.074, 0.0415], ["C", "1a", 0.9067, 0.9426, 0.7211], ["C", "1a", 0.9735, 0.2256, 0.496], ["C", "1a", 0.9915, 0.454, 0.596], ["O", "1a", 0.3894, 0.2704, 0.2174], ["Cl", "1a", 0.3913, 0.0595, 0.4642], ["Cl", "1a", 0.9083, 0.6804, 0.1859]], "relaxed_in": "r²SCAN+rVV10", "starting_structure": "a measured one from the Crystallography Open Database"}, "ground_state": {"method": "r²SCAN+rVV10", "program": "dft", "energy_above_hull_meV_per_atom": 175, "magnetic_order": "ferromagnetic", "kind_of_order_is_decided_in_this_method": false}, "notes_on_the_results": {"notes": ["Every transition is moved up by 1.97 eV, which makes the least direct gap 3.08 eV, as in HSE06. That is also its band gap, to within 0.02 eV.", "The transition across r²SCAN+rVV10's least direct gap, at Γ, is forbidden or nearly so: its Kane energy 2|p|²/m is under 0.01 eV. No transition at that point up to 3.0 eV higher has a mean Kane energy of 1 eV.", "Direct absorption that is under 1 per μm, but can still matter in a thick piece, begins at the least direct gap of 3.08 eV.", "Some polarisation reaches 1 per μm at 3.09 eV, and each has done so by 4.69 eV. But they don't all reach it at once until 5.03 eV.", "Up to 10 eV, the mean ε₂, smoothed by 0.1 eV, has peaks of 0.81 at 5.0 eV, 2.2 at 7.2 eV, 2.4 at 8.1 eV and 1.5 at 8.8 eV.", "Sunlight (AM1.5G) offers 1.5 mA/cm² above the band gap of 3.07 eV, of which a film 500 nm thick on a mirror, with no reflection at its front, absorbs 0.3. With only the radiative loss of a perfect absorber with that gap, a film's efficiency would be 0.8%. That is as uncertain as the absorption near the edge.", "The shift exceeds the gap that it corrects, so the strength of the absorption near the edge is uncertain. Where that absorption is strong, the index is uncertain too, even at long wavelengths. In a magnet one shift for all transitions is crude, and those within an ion's own shell, which colour many such crystals, are missing.", "The remaining notes are on the crystal's structure and ground state.", "The magnetic order is undecided, since the lowest states are too close to rank with confidence."]}, "run_times": {"this_property": ["HSE06 single point with band energies (39 atoms, 3×3×3 k-mesh, bands at 7 k-points, spin-polarised): 1.8 min on 16 vCPUs (Intel Xeon).", "r²SCAN+rVV10 single point with independent-particle optics (39 atoms, 120 k-points, 60-point k-mesh for the optics, 165 bands, k·p interpolation between the k-points, spin-polarised): 7.3 min on 16 vCPUs (Intel Xeon).", "r²SCAN+rVV10 single point with independent-particle optics (39 atoms, 120 k-points, 1 k-point for the optics, 52 empty bands, spin-polarised): 4.3 min on 16 vCPUs (AMD EPYC).", "Together these used 3.6 vCPU-hours."]}}